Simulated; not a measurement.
{"subject": "A step of wet etching: the Ge–Si bond of Ge(SiH₃)₂(OH)–SiH₃, attacked in water by NH₂O⁻, with 3 further water molecules", "context": "The cluster is a free molecule that stands for one site of SiGe, with no lattice to hold it. The etchant is met in alkalis with hydroxylamine. Clusters and etchants are crossed systematically, so this needn't be a workable etch, and one step's rate isn't a film's etch rate.", "cluster_smiles": "[OH][Ge:1]([SiH3])([SiH3])[SiH3:2]", "etchant_smiles": "[O-:3]N", "numbered_atoms": "1 is the centre, 2 leaves it, and 3 or an atom like it attacks. Protons on N, O, S and halogens are free to move, so the names are of the starting forms.", "total_charge": -1, "method": {"search": "A learned potential (OrbMol-v2), with a correction for the solvent that we fitted to DFT, searched at random for the complexes, intermediates and saddles, with protons passing directly or by way of the other molecules. It kept only paths on which the named etchant breaks the named bond, though a water may bind the centre too, and which leave the cluster's other bonds whole. So an attack by another of the molecules, on another bond or on a capping group may be faster. Most of that search ran on a quicker network that we taught to copy the potential, which then refined the lowest. All structures are closed shells, so no path by way of radicals, or of the solid's own electrons and holes, was searched.", "structures_and_vibrations": "B3LYP-D4 in PySCF, in a C-PCM continuum of water with SMD's radii (but at least 2 Å for metals), then converged the lowest candidates, followed each saddle downhill to both its ends by relaxations in short steps, and gave the vibrations, by differences of its forces. Its basis is def2-SVP on H to F, and def2-TZVP on heavier atoms without the main groups' f functions, with diffuse functions on N, chalcogens and halogens. Every structure, vibration and energy here is from DFT or beyond. ", "energies": "Final energies are single points by PySCF, in the def2-TZVPD basis with density fitting, in SMD's continuum of water at 25 °C, with SMD18's radii for Br and I and at least 2 Å for each metal. Elements past Kr have def2's scalar-relativistic core potentials, and there is no other relativity, no spin–orbit coupling and no counterpoise correction. The second continuum is C-PCM, with 1.2 times the van der Waals radii (1.32 Å for H, and at least 2.4 Å for metals) and no surface tensions. The values in a vacuum are on the same structures. There most ions with two or more negative charges don't bind their last electrons, which only the basis holds in. CCSD(T) is a composite estimate of its basis limit in a vacuum, with ωB97M-V's solvation energy added: Hartree–Fock in quadruple zeta, MP2's correlation extrapolated from triple and quadruple zeta (both by PySCF), and Psi4's DLPNO-CCSD(T) less its local MP2 in triple zeta, with its normal cut-offs, but for a tight one on pairs and looser ones on triples. The bases are jun-cc-pV(n+d)Z for H, B to F and Al to Cl, cc-pwCVnZ for the d block, and aug-cc-pwCVnZ less its highest diffuse shell for the heavier p block, with core potentials from Cu on. The d block's outer cores and the heavier p block's d shells are correlated, and other cores are frozen. On 14 small reactions of ours, the local approximation was 0.014 eV (0.6% of their mean size) from canonical CCSD(T) on average, and at most 0.04 eV (3%), and bound every complex a little too weakly.", "charges_and_bond_orders": "Charges, Wiberg's bond orders (both in intrinsic atomic orbitals) and frontier levels are ωB97M-V's in SMD. Atoms are numbered by their lines in that point's own structure, and angles are in degrees.", "free_energies": "A free energy adds to each method's energy the zero-point and thermal terms of a rigid rotor and harmonic oscillator, with Grimme's free-rotor entropy for soft modes, at 1 mol/L. Each state is the lowest arrangement that was found for it, with no symmetry number or entropy of conformers, so values are for one bond. Changes of conformer and of hydrogen bonds, the moves of protons away from an intermediate's centre or within the reactants' and products' complexes, and a metal's uptake of water are all taken to be fast.", "barriers_and_rates": "The barrier is the largest rise in free energy along the path, from the separate reactants, their complex, or any intermediate that is reached before that rise's top. B3LYP-D4, with estimated thermal terms, judges which minima off the path are so reached. But where such a minimum seemed deep enough to raise the barrier, and its way in lay within about 30 kJ/mol of that top, ωB97M-V at 25 °C settles it for all methods. Every method's barrier is along the path that is lowest by ωB97M-V, which needn't be its own lowest. Rates are Eyring's, with no tunnelling or recrossing. The continuum is that of pure water at 25 °C at every temperature, which is a rough stand-in for a hot or concentrated bath, and its own entropy is counted in the energy. Bringing molecules together costs a gas's entropy here, so a barrier from the separate reactants probably grows too fast with temperature, by roughly 15 kJ/mol in 100 K, and these rates give no reliable activation energy."}, "known_errors": "These calculations missed their check against measurements, in every method. On 31 measured rates of molecules in water, ωB97M-V's barriers are 13 kJ/mol (17%) off on average, which is over a hundredfold in rate. It orders 49 of 53 clearly different pairs of molecules' rates rightly, but its differences are about as far off as the measured ones are large. Against 19 etch rates of Si, Ge and their compounds, each taken as one site's barrier, it's 27 kJ/mol (30%) off, and orders only 16 of 21 clear pairs rightly, so it doesn't predict selectivities. Its 22 activation energies are 30 kJ/mol (51%) too low on average. No molecule tested an oxidation, fluoride's attack on Si, or any bond of Si or Ge but Si–O, and nothing tested HfO₂, ZrO₂, a low-k film or any III–V compound but AlN. For bonds of Ge, ωB97M-V rightly makes SiGe slower than Si in TMAH, but with a barrier 40 kJ/mol (46%) too high. That of Ge in H₂O₂ is 57 (83%) too high, which wrongly makes it slower than Si there, though it really etches far faster. In our own tests, three new searches in place of the one, with an earlier and less thorough way of following them up, moved 102 barriers by 4 kJ/mol (6%) on average, 13 of them by over 10, and by at most 26. Converging and vibrating the structures again in a triple-zeta basis on every atom moved 21 smaller cases' barriers by 1.2 kJ/mol (1.4%) on average, and by at most 4. The forces leave out the grid's response. Adding it, on a finer grid, moved 34 structures' free energies by 0.3 kJ/mol on average (0.4% of a typical barrier), and by at most 3.", "separate_reactants": {"about": "The zero of every level is the cluster alone at 1 mol/L, and the etchant together with its waters at 1 mol/L, each in the continuum. The etchant's waters are arranged as in a further search, for forms with fewer hydrogen bonds, whose softer vibrations lower the free energy. ", "cluster": {"centre": "Ge2", "centre's_charge": 0.33, "centre's_neighbours": [{"atoms": "Ge2–Si5", "group": "SiH₃, which leaves", "length_ang": 2.404, "bond_order": 0.96, "charge": 0.42}, {"atoms": "Ge2–O1", "group": "OH", "length_ang": 1.852, "bond_order": 0.73, "charge": -0.89, "hydrogen_bonds_accepted": 0, "angle_from_the_leaving_atom": 107}, {"atoms": "Ge2–Si3", "group": "SiH₃", "length_ang": 2.396, "bond_order": 0.97, "charge": 0.44, "angle_from_the_leaving_atom": 113}, {"atoms": "Ge2–Si4", "group": "SiH₃", "length_ang": 2.404, "bond_order": 0.96, "charge": 0.42, "angle_from_the_leaving_atom": 113}], "highest_filled_eV": -9.252, "lowest_empty_eV": 0.746}, "etchant_with_its_waters": {"molecules": "H₂NO⁻ + 3 H₂O", "highest_filled_eV": -8.154, "imaginary_modes_counted_as_real_per_cm": ["20i"]}}, "mechanism": "associative: the centre takes a new group, and the bond breaks afterwards", "lowest_path_found": [{"point": "the reactants' complex", "molecules": "GeSi₃H₉O⁻ + H₃NO + 3 H₂O", "free_energy_at_25_C_kJ_per_mol": {"ωB97M-V": 10.0, "PBE0-D3(BJ)": 3.3, "r²SCAN-D4": 2.2, "LC-ωPBE-D3(BJ)": 9.1, "ωB97M-V in C-PCM": 6.2}, "energy_without_thermal_terms_by_ωB97M-V_kJ_per_mol": -61.4, "centre": "Ge2", "centre's_charge": 0.34, "centre's_neighbours": [{"atoms": "Ge2–Si5", "group": "SiH₃, which leaves", "length_ang": 2.408, "bond_order": 0.95, "charge": 0.38}, {"atoms": "Ge2–O1", "group": "O", "length_ang": 1.793, "bond_order": 0.86, "charge": -0.94, "hydrogen_bonds_accepted": 3, "angle_from_the_leaving_atom": 110}, {"atoms": "Ge2–Si3", "group": "SiH₃", "length_ang": 2.407, "bond_order": 0.95, "charge": 0.39, "angle_from_the_leaving_atom": 109}, {"atoms": "Ge2–Si4", "group": "SiH₃", "length_ang": 2.407, "bond_order": 0.95, "charge": 0.39, "angle_from_the_leaving_atom": 109}]}, {"point": "saddle 1", "what": "Between the two ends of its descents, Ge2–O6 forms and H24 moves from O6 to O8.", "unstable_mode_per_cm": "572i", "that_mode_mostly_changes": ["O8–H24", "O6–H24"], "free_energy_at_25_C_kJ_per_mol": {"ωB97M-V": 23.4, "PBE0-D3(BJ)": 25.6, "r²SCAN-D4": 20.5, "LC-ωPBE-D3(BJ)": 26.5, "ωB97M-V in C-PCM": 25.5}, "energy_without_thermal_terms_by_ωB97M-V_kJ_per_mol": -38.5, "centre": "Ge2", "centre's_charge": 0.33, "centre's_neighbours": [{"atoms": "Ge2–Si5", "group": "SiH₃, which leaves", "length_ang": 2.381, "bond_order": 0.97, "charge": 0.45}, {"atoms": "Ge2–O1", "group": "OH", "length_ang": 1.887, "bond_order": 0.65, "charge": -0.92, "hydrogen_bonds_accepted": 0, "angle_from_the_leaving_atom": 101}, {"atoms": "Ge2–Si3", "group": "SiH₃", "length_ang": 2.4, "bond_order": 0.96, "charge": 0.42, "angle_from_the_leaving_atom": 115}, {"atoms": "Ge2–Si4", "group": "SiH₃", "length_ang": 2.399, "bond_order": 0.96, "charge": 0.42, "angle_from_the_leaving_atom": 117}, {"atoms": "Ge2–O6", "group": "OH(N)", "length_ang": 2.695, "bond_order": 0.1, "charge": -0.61, "hydrogen_bonds_accepted": 0, "angle_from_the_leaving_atom": 71}], "other_changing_bonds": [{"atoms": "O6–H24", "length_ang": 1.175, "bond_order": 0.46}, {"atoms": "O8–H24", "length_ang": 1.246, "bond_order": 0.41}]}, {"point": "intermediate 1", "what": "an adduct", "molecules": "GeSi₃H₁₂NO₂⁻ + 3 H₂O", "free_energy_at_25_C_kJ_per_mol": {"ωB97M-V": 16.3, "PBE0-D3(BJ)": 22.4, "r²SCAN-D4": 16.5, "LC-ωPBE-D3(BJ)": 24.3, "ωB97M-V in C-PCM": 20.9}, "energy_without_thermal_terms_by_ωB97M-V_kJ_per_mol": -55.3, "centre": "Ge2", "centre's_charge": 0.34, "centre's_neighbours": [{"atoms": "Ge2–Si5", "group": "SiH₃, which leaves", "length_ang": 2.39, "bond_order": 0.96, "charge": 0.43}, {"atoms": "Ge2–O1", "group": "OH", "length_ang": 1.995, "bond_order": 0.5, "charge": -0.98, "hydrogen_bonds_accepted": 0, "angle_from_the_leaving_atom": 90}, {"atoms": "Ge2–Si3", "group": "SiH₃", "length_ang": 2.393, "bond_order": 0.96, "charge": 0.41, "angle_from_the_leaving_atom": 123}, {"atoms": "Ge2–Si4", "group": "SiH₃", "length_ang": 2.396, "bond_order": 0.95, "charge": 0.41, "angle_from_the_leaving_atom": 117}, {"atoms": "Ge2–O6", "group": "O(N)", "length_ang": 2.22, "bond_order": 0.3, "charge": -0.61, "hydrogen_bonds_accepted": 2, "angle_from_the_leaving_atom": 89}]}, {"point": "held point 1", "what": "No lower saddle was found for this part, in which Ge2–Si5 breaks. In its place this is the structure relaxed with Ge2–Si5 held apart, from which DFT falls to the bonded side when it's let go.", "force_left_on_that_bond_eV_per_ang": 0.15, "free_energy_at_25_C_kJ_per_mol": {"ωB97M-V": 92.3, "PBE0-D3(BJ)": 99.7, "r²SCAN-D4": 98.3, "LC-ωPBE-D3(BJ)": 112.0, "ωB97M-V in C-PCM": 86.1}, "energy_without_thermal_terms_by_ωB97M-V_kJ_per_mol": 22.7, "centre": "Ge2", "centre's_charge": 0.81, "centre's_neighbours": [{"atoms": "Ge2–Si5", "group": "SiH₃, which leaves", "length_ang": 3.905, "bond_order": 0.05, "charge": -0.3}, {"atoms": "Ge2–O1", "group": "OH", "length_ang": 1.844, "bond_order": 0.69, "charge": -0.83, "hydrogen_bonds_accepted": 2, "angle_from_the_leaving_atom": 60}, {"atoms": "Ge2–Si3", "group": "SiH₃", "length_ang": 2.402, "bond_order": 0.94, "charge": 0.43, "angle_from_the_leaving_atom": 79}, {"atoms": "Ge2–Si4", "group": "SiH₃", "length_ang": 2.408, "bond_order": 0.94, "charge": 0.42, "angle_from_the_leaving_atom": 83}, {"atoms": "Ge2–O6", "group": "O(N)", "length_ang": 1.848, "bond_order": 0.71, "charge": -0.58, "hydrogen_bonds_accepted": 1, "angle_from_the_leaving_atom": 161}], "other_imaginary_modes_counted_as_real_per_cm": ["46i"]}, {"point": "intermediate 2", "what": "an intermediate with the bond broken and a new group on the centre", "molecules": "GeSi₂H₉NO₂ + SiH₃⁻ + 3 H₂O", "free_energy_at_25_C_kJ_per_mol": {"ωB97M-V": 79.3, "PBE0-D3(BJ)": 87.0, "r²SCAN-D4": 84.2, "LC-ωPBE-D3(BJ)": 100.2, "ωB97M-V in C-PCM": 73.2}, "energy_without_thermal_terms_by_ωB97M-V_kJ_per_mol": 8.2, "centre": "Ge2", "centre's_charge": 0.81, "centre's_neighbours": [{"atoms": "Ge2–Si5", "group": "SiH₃, which leaves", "length_ang": 4.143, "bond_order": 0, "charge": -0.27}, {"atoms": "Ge2–O1", "group": "OH", "length_ang": 1.819, "bond_order": 0.77, "charge": -0.85, "hydrogen_bonds_accepted": 1, "angle_from_the_leaving_atom": 50}, {"atoms": "Ge2–Si3", "group": "SiH₃", "length_ang": 2.404, "bond_order": 0.94, "charge": 0.42, "angle_from_the_leaving_atom": 66}, {"atoms": "Ge2–Si4", "group": "SiH₃", "length_ang": 2.395, "bond_order": 0.95, "charge": 0.44, "angle_from_the_leaving_atom": 153}, {"atoms": "Ge2–O6", "group": "O(N)", "length_ang": 1.856, "bond_order": 0.67, "charge": -0.59, "hydrogen_bonds_accepted": 1, "angle_from_the_leaving_atom": 94}]}, {"point": "saddle 2", "what": "Between the two ends of its descents, H11 moves from O1 to Si5.", "unstable_mode_per_cm": "1122i", "that_mode_mostly_changes": ["O1–H11", "Si5–H11"], "free_energy_at_25_C_kJ_per_mol": {"ωB97M-V": 93.0, "PBE0-D3(BJ)": 93.7, "r²SCAN-D4": 81.2, "LC-ωPBE-D3(BJ)": 106.4, "ωB97M-V in C-PCM": 87.1}, "energy_without_thermal_terms_by_ωB97M-V_kJ_per_mol": 34.7, "centre": "Ge2", "centre's_charge": 0.81, "centre's_neighbours": [{"atoms": "Ge2–Si5", "group": "SiH₃, which leaves", "length_ang": 4.122, "bond_order": 0, "charge": -0.01}, {"atoms": "Ge2–O1", "group": "OH", "length_ang": 1.79, "bond_order": 0.83, "charge": -0.88, "hydrogen_bonds_accepted": 2, "angle_from_the_leaving_atom": 43}, {"atoms": "Ge2–Si3", "group": "SiH₃", "length_ang": 2.406, "bond_order": 0.94, "charge": 0.4, "angle_from_the_leaving_atom": 68}, {"atoms": "Ge2–Si4", "group": "SiH₃", "length_ang": 2.405, "bond_order": 0.94, "charge": 0.39, "angle_from_the_leaving_atom": 136}, {"atoms": "Ge2–O6", "group": "O(N)", "length_ang": 1.859, "bond_order": 0.67, "charge": -0.63, "hydrogen_bonds_accepted": 0, "angle_from_the_leaving_atom": 114}], "other_changing_bonds": [{"atoms": "O1–H11", "length_ang": 1.233, "bond_order": 0.39}, {"atoms": "Si5–H11", "length_ang": 1.844, "bond_order": 0.54}]}, {"point": "the products' complex", "molecules": "GeSi₂H₈NO₂⁻ + SiH₄ + 3 H₂O", "free_energy_at_25_C_kJ_per_mol": {"ωB97M-V": 3.9, "PBE0-D3(BJ)": 19.1, "r²SCAN-D4": 5.7, "LC-ωPBE-D3(BJ)": 12.9, "ωB97M-V in C-PCM": 7.4}, "energy_without_thermal_terms_by_ωB97M-V_kJ_per_mol": -60.0, "centre": "Ge2", "centre's_charge": 0.83, "centre's_neighbours": [{"atoms": "Ge2–Si5", "group": "SiH₄, which leaves", "length_ang": 4.113, "bond_order": 0, "charge": 0.58}, {"atoms": "Ge2–O1", "group": "O", "length_ang": 1.752, "bond_order": 0.96, "charge": -1.0, "hydrogen_bonds_accepted": 2}, {"atoms": "Ge2–Si3", "group": "SiH₃", "length_ang": 2.412, "bond_order": 0.93, "charge": 0.38}, {"atoms": "Ge2–Si4", "group": "SiH₃", "length_ang": 2.42, "bond_order": 0.92, "charge": 0.35}, {"atoms": "Ge2–O6", "group": "O(N)", "length_ang": 1.876, "bond_order": 0.64, "charge": -0.64, "hydrogen_bonds_accepted": 0}]}], "barrier": {"at_25_C_kJ_per_mol": {"ωB97M-V": 93.0, "PBE0-D3(BJ)": 99.7, "r²SCAN-D4": 98.3, "LC-ωPBE-D3(BJ)": 112.0, "ωB97M-V in C-PCM": 87.1}, "range_over_the_methods_kJ_per_mol": 24.9, "that_range_as_percent_of_ωB97M-V's_barrier": 27, "by_ωB97M-V_it_runs": "from the separate reactants to saddle 2", "its_parts_by_ωB97M-V_kJ_per_mol": {"energy_in_a_vacuum": -29.9, "the_continuum": 64.6, "zero_point_energy": -0.7, "thermal_enthalpy": -2.6, "minus_T_times_entropy": 61.6}, "the_same_rise_by_the_structures'_B3LYP-D4_kJ_per_mol": 97.0}, "rates": [{"celsius": 25, "barrier_by_ωB97M-V_kJ_per_mol": 93.0, "log10_of_the_rate_per_second_with_1_mol_per_L_of_etchant": {"ωB97M-V": -3.5, "PBE0-D3(BJ)": -4.7, "r²SCAN-D4": -4.4, "LC-ωPBE-D3(BJ)": -6.8, "ωB97M-V in C-PCM": -2.5}, "log10_of_the_dilute_rate_constant_from_the_separate_reactants_by_ωB97M-V_L_per_mol_s": -3.5}, {"celsius": 80, "barrier_by_ωB97M-V_kJ_per_mol": 104.1, "log10_of_the_rate_per_second_with_1_mol_per_L_of_etchant": {"ωB97M-V": -2.5, "PBE0-D3(BJ)": -3.5, "r²SCAN-D4": -3.3, "LC-ωPBE-D3(BJ)": -5.3, "ωB97M-V in C-PCM": -1.7}}], "another_path": {"mechanism": "direct: no adduct of the new group was found to lie on the path", "points": ["the reactants' complex", {"point": "saddle 3", "what": "Between the two ends of its descents, Ge2–O6 forms and Ge2–Si5 breaks.", "unstable_mode_per_cm": "100i", "that_mode_mostly_changes": ["Ge2–Si5"], "free_energy_at_25_C_kJ_per_mol": {"ωB97M-V": 85.6, "PBE0-D3(BJ)": 95.1, "r²SCAN-D4": 95.7, "LC-ωPBE-D3(BJ)": 104.7, "ωB97M-V in C-PCM": 82.4}, "energy_without_thermal_terms_by_ωB97M-V_kJ_per_mol": 16.4, "centre": "Ge2", "centre's_charge": 0.78, "centre's_neighbours": [{"atoms": "Ge2–Si5", "group": "SiH₃, which leaves", "length_ang": 3.535, "bond_order": 0.13, "charge": -0.28}, {"atoms": "Ge2–O1", "group": "OH", "length_ang": 1.87, "bond_order": 0.67, "charge": -0.85, "hydrogen_bonds_accepted": 1, "angle_from_the_leaving_atom": 165}, {"atoms": "Ge2–Si3", "group": "SiH₃", "length_ang": 2.387, "bond_order": 0.94, "charge": 0.42, "angle_from_the_leaving_atom": 70}, {"atoms": "Ge2–Si4", "group": "SiH₃", "length_ang": 2.387, "bond_order": 0.95, "charge": 0.43, "angle_from_the_leaving_atom": 72}, {"atoms": "Ge2–O6", "group": "O(N)", "length_ang": 1.866, "bond_order": 0.66, "charge": -0.56, "hydrogen_bonds_accepted": 2, "angle_from_the_leaving_atom": 95}]}, "intermediate 2", "saddle 2", "the products' complex"], "barrier_at_25_C_kJ_per_mol": {"ωB97M-V": 93.0, "PBE0-D3(BJ)": 95.1, "r²SCAN-D4": 95.7, "LC-ωPBE-D3(BJ)": 106.4, "ωB97M-V in C-PCM": 87.1}}, "net_reaction": {"about": "That bond's reaction with the neutral reagent, between separate molecules in the continuum with no explicit water, each at 1 mol/L but for water, which is pure. Against eight measured equilibria, ωB97M-V's net reactions are 28 kJ/mol (109%) too favourable for the four in which HF replaces a borate's OH, and 6 (47%) off on average for the rest.", "smiles": "NO + [OH][Ge]([SiH3])([SiH3])[SiH3] >> N[O][Ge]([OH])([SiH3])[SiH3] + [SiH4]", "free_energy_at_25_C_kJ_per_mol": {"ωB97M-V": -20.6, "PBE0-D3(BJ)": -2.0, "r²SCAN-D4": -17.0, "LC-ωPBE-D3(BJ)": -9.0, "CCSD(T)": -15.0, "ωB97M-V in C-PCM": -20.8}, "energy_without_thermal_terms_by_ωB97M-V_kJ_per_mol": -15.9}, "other_saddles_or_held_points": {"about": "These are the structures' own B3LYP-D4 energies, with no thermal terms, above the reactants' complex. None is on the paths above.", "list": [{"between": ["the reactants' complex", "an adduct"], "is_a_saddle": true, "energy_kJ_per_mol": 47.3, "changing_bonds_ang": ["Ge–O 2.54", "O–H 1.22", "O–H 1.21"]}, {"between": ["intermediate 2", "a side reaction's product"], "is_a_saddle": false, "energy_kJ_per_mol": 101.6, "changing_bonds_ang": ["Ge–Si 3.91"]}]}, "starts_in_the_search": 9066, "series": ["Ge–SiH₃, with OH or SiH₃ on the centre, in which what changes is the number of SiH₃ groups on the centre", "Ge(OH)–SiH₃, with SiH₃ or GeH₃ on the centre, in which what changes is the number of GeH₃ groups on the centre", "M(OH) with three M′H₃ groups, one of which leaves, in which what changes is the elements M and M′", "Ge(SiH₃)₂(OH)–SiH₃ with each etchant"], "structures_ang": {"the separate cluster": ["O 1.787 0.954 -0.810", "Ge 0.280 0.121 -0.129", "Si 0.754 -2.191 -0.544", "Si 0.159 0.656 2.212", "Si -1.613 0.937 -1.366", "H 1.730 1.917 -0.717", "H 2.006 -2.586 0.151", "H -0.370 -3.017 -0.034", "H 0.911 -2.425 -2.002", "H 1.381 0.179 2.909", "H 0.044 2.127 2.390", "H -1.032 0.000 2.812", "H -1.741 2.407 -1.185", "H -2.851 0.278 -0.875", "H -1.443 0.642 -2.812"], "the reactants' complex": ["O -0.402 0.878 -0.271", "Ge 0.883 -0.339 -0.552", "Si 2.436 -0.277 1.286", "Si 2.029 0.183 -2.604", "Si -0.069 -2.546 -0.705", "O -0.465 1.524 2.204", "N -1.125 0.451 2.877", "O -0.090 3.107 -1.610", "O -2.758 0.241 -1.121", "O -3.078 -0.959 1.403", "H -0.476 1.267 1.212", "H 2.964 1.099 1.489", "H 1.797 -0.725 2.553", "H 3.589 -1.178 1.013", "H 1.064 0.300 -3.731", "H 3.003 -0.892 -2.940", "H 2.777 1.464 -2.499", "H -1.163 -2.592 -1.712", "H 0.982 -3.517 -1.118", "H -0.618 -2.992 0.602", "H -1.640 0.890 3.646", "H -0.392 -0.111 3.325", "H -0.185 2.249 -1.081", "H 0.783 3.448 -1.371", "H -2.645 -0.388 -1.848", "H -1.811 0.489 -0.834", "H -3.032 -0.595 0.492", "H -2.360 -0.479 1.895"], "saddle 1": ["O -0.301 -3.372 -1.966", "Ge -0.499 -1.657 -1.204", "Si -0.086 -0.154 -3.030", "Si -2.772 -1.611 -0.440", "Si 1.189 -1.711 0.474", "O -0.464 0.708 0.088", "N -1.044 0.942 1.366", "O 1.438 2.172 -0.220", "O 2.927 2.025 1.920", "O 0.425 2.492 3.179", "H -0.926 -3.505 -2.694", "H -0.274 -0.885 -4.314", "H 1.307 0.361 -2.998", "H -1.020 1.000 -3.010", "H -3.401 -0.290 -0.701", "H -3.553 -2.654 -1.158", "H -2.865 -1.892 1.017", "H 1.808 -3.067 0.538", "H 2.271 -0.741 0.174", "H 0.625 -1.424 1.817", "H -2.022 1.206 1.208", "H -1.080 0.037 1.850", "H 1.105 3.076 -0.305", "H 0.447 1.439 -0.040", "H 3.164 1.090 2.011", "H 2.382 2.075 1.064", "H -0.123 1.986 2.514", "H 1.343 2.355 2.862"], "intermediate 1": ["O 1.419 2.996 0.826", "Ge 0.671 1.208 0.350", "Si 2.281 0.074 1.710", "Si -1.482 1.754 1.247", "Si 1.040 1.678 -1.965", "O -0.235 -0.729 -0.245", "N 0.580 -1.727 -0.849", "O -2.391 -0.516 -1.757", "O -1.103 -1.887 1.991", "O -1.431 -3.272 -1.945", "H 1.342 3.164 1.777", "H 3.663 0.366 1.240", "H 2.123 -1.405 1.769", "H 2.163 0.600 3.098", "H -2.517 0.697 1.121", "H -1.990 2.975 0.561", "H -1.340 2.089 2.692", "H 1.034 0.458 -2.815", "H -0.046 2.571 -2.454", "H 2.334 2.379 -2.182", "H 1.149 -1.275 -1.575", "H 1.243 -2.061 -0.142", "H -3.130 -0.359 -1.152", "H -1.581 -0.566 -1.162", "H -0.793 -1.447 1.147", "H -0.344 -2.414 2.281", "H -0.619 -2.839 -1.551", "H -2.038 -2.512 -2.015"], "held point 1": ["O 0.706 -0.272 -0.791", "Ge -0.655 0.101 0.396", "Si -0.385 2.353 1.186", "Si -2.726 -0.703 -0.531", "Si -0.437 2.044 -2.984", "O -0.190 -0.934 1.855", "N -0.329 -2.355 1.672", "O 0.378 -3.073 -1.007", "O 2.285 -0.071 2.829", "O 3.191 0.263 0.193", "H 0.516 0.343 -1.561", "H -0.655 2.417 2.645", "H -1.349 3.219 0.465", "H 1.003 2.793 0.910", "H -3.416 -1.563 0.465", "H -2.454 -1.477 -1.765", "H -3.578 0.470 -0.844", "H -0.047 1.905 -4.454", "H -1.929 2.278 -3.208", "H -0.040 3.508 -2.818", "H -1.171 -2.615 2.196", "H 0.456 -2.752 2.198", "H 0.050 -2.983 -0.080", "H 0.602 -2.142 -1.212", "H 1.396 -0.417 2.599", "H 2.701 0.062 1.948", "H 2.308 0.056 -0.209", "H 3.771 -0.457 -0.096"], "intermediate 2": ["O 0.770 -0.902 0.906", "Ge 1.203 0.790 0.397", "Si 2.393 0.771 -1.691", "Si 1.870 1.902 2.411", "Si 0.535 -2.591 -1.902", "O -0.397 1.596 -0.090", "N -1.169 1.966 1.070", "O -3.470 -0.685 0.384", "O -1.937 0.165 -1.824", "O -1.520 -1.247 2.317", "H 0.707 -1.495 0.083", "H 2.991 2.117 -1.891", "H 1.459 0.483 -2.806", "H 3.474 -0.241 -1.638", "H 3.327 1.690 2.613", "H 1.604 3.354 2.276", "H 1.133 1.341 3.568", "H 1.665 -2.724 -2.916", "H -0.491 -1.989 -2.868", "H 0.026 -4.027 -1.982", "H -1.985 1.344 1.060", "H -1.526 2.901 0.852", "H -2.953 -0.428 -0.412", "H -2.791 -0.903 1.062", "H -1.384 -0.579 -2.127", "H -1.336 0.705 -1.254", "H -1.533 -2.179 2.582", "H -0.666 -1.134 1.823"], "saddle 2": ["O -0.823 0.076 -0.303", "Ge 0.964 0.089 -0.406", "Si 1.708 -0.610 -2.586", "Si 1.860 2.105 0.550", "Si -2.174 -0.893 -2.893", "O 1.604 -1.329 0.612", "N 1.531 -1.119 2.032", "O -1.905 1.830 1.392", "O -1.898 -1.656 1.552", "O -0.566 0.293 3.348", "H -1.362 -0.316 -1.341", "H 1.061 0.219 -3.633", "H 1.381 -2.040 -2.808", "H 3.181 -0.432 -2.671", "H 1.343 2.341 1.919", "H 3.342 2.000 0.593", "H 1.481 3.247 -0.321", "H -2.229 0.093 -4.039", "H -3.629 -1.296 -2.787", "H -1.588 -2.105 -3.582", "H 2.499 -0.981 2.341", "H 1.252 -2.030 2.410", "H -1.595 2.719 1.163", "H -1.525 1.228 0.691", "H -1.511 -1.094 0.836", "H -1.609 -1.187 2.357", "H 0.200 -0.081 2.843", "H -0.990 0.928 2.730"], "the products' complex": ["O -0.768 -0.779 0.632", "Ge 0.873 -0.523 0.072", "Si 1.490 -2.078 -1.665", "Si 1.426 1.803 -0.301", "Si -2.051 0.793 -2.503", "O 2.057 -1.116 1.401", "N 1.991 -0.351 2.615", "O -2.047 1.178 1.688", "O -1.956 -2.870 -0.381", "O 0.252 1.850 3.128", "H -2.557 -0.598 -2.423", "H 0.532 -1.984 -2.796", "H 1.480 -3.470 -1.143", "H 2.853 -1.775 -2.178", "H 1.947 1.955 -1.686", "H 0.239 2.680 -0.150", "H 2.488 2.248 0.639", "H -2.553 1.582 -1.353", "H -2.519 1.415 -3.768", "H -0.569 0.782 -2.492", "H 2.953 -0.050 2.799", "H 1.771 -1.030 3.351", "H -2.246 1.801 0.974", "H -1.547 0.405 1.232", "H -2.300 -2.573 -1.235", "H -1.496 -2.052 0.006", "H 0.839 1.085 2.901", "H -0.582 1.672 2.636"], "saddle 3": ["O 1.554 -0.881 1.642", "Ge 0.670 0.208 0.405", "Si 0.937 2.463 1.142", "Si 1.255 -0.826 -1.666", "Si -0.123 2.450 -2.210", "O -1.099 -0.280 0.737", "N -1.521 0.211 2.023", "O 1.185 -3.556 1.425", "O -1.395 -3.047 0.428", "O -2.738 0.198 -1.418", "H 1.495 -0.551 2.553", "H 1.870 3.172 0.233", "H 1.531 2.460 2.509", "H -0.369 3.157 1.194", "H 0.044 -1.113 -2.467", "H 1.948 -2.114 -1.378", "H 2.187 0.051 -2.411", "H -0.595 3.867 -1.895", "H 1.249 2.817 -2.760", "H -0.835 2.313 -3.557", "H -2.383 0.732 1.835", "H -1.804 -0.623 2.546", "H 1.368 -2.585 1.522", "H 1.790 -3.853 0.729", "H -0.511 -3.330 0.750", "H -1.364 -2.071 0.519", "H -2.080 0.786 -1.838", "H -2.262 -0.054 -0.594"]}, "run_times": ["search by a learned potential (OrbMol-v2) plus a model of solvation (28 atoms): 838 s on 32 vCPUs (AMD EPYC).", "convergence of saddles, with the descents to their ends, by B3LYP-D4 in C-PCM water, in PySCF, 8 runs (28 atoms): 98 to 2,055 s each on 8 vCPUs (AMD EPYC, Intel Xeon).", "relaxation of the lowest candidates by B3LYP-D4 in C-PCM water, in PySCF, 4 runs (28 atoms): 444 to 744 s each on 8 vCPUs (AMD EPYC, Intel Xeon).", "vibrations by B3LYP-D4 in C-PCM water, in PySCF, 8 runs (28 atoms): 594 to 864 s each on 32 vCPUs (AMD EPYC, Intel Xeon).", "def2-TZVPD single points in PySCF, in four functionals in SMD water, and in ωB97M-V also in C-PCM and a vacuum, 15 runs (5 to 28 atoms): 28 to 1,687 s each on 4 vCPUs (AMD EPYC, Intel Xeon).", "search by a learned potential (OrbMol-v2) plus a model of solvation, 3 runs (13 to 15 atoms): 30 to 217 s each on 16 vCPUs (AMD EPYC).", "relaxation of the lowest candidates by B3LYP-D4 in C-PCM water, in PySCF, 5 runs (5 to 15 atoms): 15 to 184 s each on 4 vCPUs (AMD EPYC).", "vibrations by B3LYP-D4 in C-PCM water, in PySCF, 2 runs (15 atoms): 193 to 197 s each on 16 vCPUs (AMD EPYC).", "vibrations by B3LYP-D4 in C-PCM water, in PySCF, 3 runs (5 to 13 atoms): 13 to 181 s each on 4 vCPUs (AMD EPYC).", "search by a learned potential (OrbMol-v2) plus a model of solvation, 2 runs (5 atoms): 16 to 72 s each on 4 vCPUs (AMD EPYC)."]}